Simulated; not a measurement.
{"formula": "LaScGa2Al2", "space_group": "P-3m1", "property": "optical response and colour of a metal", "method": {"name": "r²SCAN", "program": "dft", "known_error": "In our tests on 21 metals, its reflectance near 633 nm missed the measured one by 4 percentage points in the median, but by 19 to 28 in copper, TiN and AuAl₂, and in an earlier test by 38 in VN."}, "notes": ["The spectrum is that of independent particles, without local fields or spin–orbit coupling. The free electrons' damping isn't calculated, but taken as 0.1 eV. The transitions between bands are smeared by 0.1 eV, and their lifetimes, which would smooth peaks and dips, are left out.", "A reflectance is a flat surface's at normal incidence, and the colour is that of its mirror reflection in daylight. They and ε are means over polarisations. The film is free-standing and has that mean ε, and the sunlight is AM1.5G. The sphere is far smaller than the wavelength, and a value for a range is a mean over photon energy.", "r²SCAN misplaces the f levels of La, so the transitions from or to them are unreliable.", "The lowest plasmon is taken as the first energy at which ε₁ rises through zero with an ε₂ under 2, or under 5 if that zero is sharp. The strongest peak of energy loss can lie far higher. Over 8 eV ε₁ often grazes zero, so the plasmon can be many eV wide, and another zero could have counted. Its energy hasn't been tested against measurement."], "structure": {"cell": {"a": 4.44, "c": 7.254}, "sites": [["La", "1a", 0, 0, 0], ["Sc", "1b", 0, 0, 0.5], ["Ga", "2d", "1/3", "2/3", 0.2892], ["Al", "2d", "1/3", "2/3", 0.7101]], "relaxed_in": "r²SCAN", "starting_structure": "a calculated one from the Alexandria database"}, "values": {"unscreened_plasma_energy_of_free_electrons_eV": 3.64, "least_unscreened_plasma_energy_over_polarisations_eV": 3.56, "polarisation_of_plasmon_and_onset": "none, as they are those of the mean ε", "lowest_plasmon_eV": 13.82, "interband_onset_eV": null, "reflectance_percent": {"450 nm": 52, "550 nm": 55, "633 nm": 55, "650 nm": 56}, "permittivity_at_633_nm": {"ε1": -1.6, "ε2": 22}, "interband_ε2": {"0.5 eV": 34, "0.75 eV": 37, "1 eV": 39, "1.25 eV": 33, "1.5 eV": 32, "2 eV": 21, "3 eV": 15, "5 eV": 9.6}, "plasmonic_quality_−ε1/ε2_at_633_nm": 0.07, "colour_CIELAB": {"L*": 79, "a*": -1, "b*": 2, "C*": 2}, "sunlight_absorbed_by_an_opaque_piece_percent": 42, "daylight_through_a_10_nm_film_percent": 22, "width_of_hyperbolic_range_eV": 0.0, "absorption_of_a_small_sphere_in_water_um2_per_um3": {"400 to 700 nm": 15, "700 to 1350 nm": 4.4}, "mean_interband_ε2_from_800_to_2500_nm": 35}, "ground_state": {"method": "r²SCAN", "program": "dft", "energy_above_hull_meV_per_atom": 65, "magnetic_order": "none"}, "notes_on_the_results": {"notes": ["The free electrons' plasma energy is 3.64 eV (3.7 across c and 3.6 along c). The mean ε₁ first rises through zero at 0.58 eV, but with an ε₂ of 41 that is too damped to count as a plasmon. The lowest zero that is sharp, or has little loss, is the plasmon at 13.82 eV.", "Up to 8 eV, the mean ε₂ of the transitions between bands has a local peak of 41 at 0.9 eV. It is already over 1 at 0.3 eV, the lowest energy that is looked at, so no onset is given. A clear window, in which it stays under 1 just above the plasmon, is looked for only where the plasmon lies under 5 eV.", "At 633 nm, by axis, ε is −0.18 + 17i across c and −4.4 + 31i along c. Depending on the polarisation, it reflects 51% across c and 63% along c, a contrast of 12 points.", "The absorption of a small sphere of it in water has no strong, clear peak between 0.5 and 5 eV, but rises to 56 μm² per μm³ by 5 eV. The sphere's plasmon needs ε₁ near −3.5 and a small ε₂.", "From 1.97 eV to 2.97 eV, ε₁ is negative for one polarisation and positive for another, and that is the widest of several such stretches. But to count as hyperbolic it has to be larger in size than ε₂ in both, and no such range is 0.05 eV wide. Within that stretch it comes nearest at 2.16 eV, where ε is 3.8 + 18i across c and −9.9 + 26i along c."]}, "run_times": {"this_property": ["r²SCAN single point with independent-particle optics (6 atoms, 576 k-points, 82 bands, k·p interpolation between the k-points): 42 s on 4 vCPUs (AMD EPYC)."]}}